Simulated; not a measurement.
{"formula": "Sr2ErMoO6", "space_group": "P2_1/c", "property": "lattice thermal conductivity", "of": {"temperature_K": 600}, "method": {"name": "the phonons' Boltzmann equation with three-phonon, four-phonon and isotope scattering but none by spins, and wave-like tunnelling between branches, on forces from r²SCAN+U", "program": "Our DFT code, phono3py 4.13 and FourPhonon 1.3, with our own scripts for the force constants", "known_error": "Our test against measurement left out runs that failed such a check."}, "notes": ["The crystal is taken as perfectly ordered, and any mixing of its elements on one kind of site, as in a solid solution, would usually lower the conductivity, and greatly if their masses differ widely.", "The forces are those of the ferromagnetic state that was calculated, at 0 K. Heat that the spins carry is left out, and so is their scattering of phonons. That scattering would lower the lattice's part, above all where the spins are disordered. In our test at 300 K, MnF₂, MnO and MnTe, and NiO and Fe₂O₃ with a U, came out at 0.7 to 1.4 times their measured conductivities, but Cr₂O₃ at 3.4 times.", "An element's sites are numbered in the order in which the structure lists them.", "Wavevectors q are in the reciprocal axes of the conventional cell.", "Our tests of these vibrations against measurement had no crystal with a partly filled 4f shell in the core.", "The remaining notes are on the crystal's structure and ground state.", "Er is calculated as trivalent, with its 4f electrons held in the core, so their moment and levels are left out. Its PAW file is pslibrary's, regenerated with an added f projector that was set by agreement with VASP.", "The gap in r²SCAN+U may be too narrow, but a U on Mo or W can also open a gap in a crystal that is really a metal.", "r²SCAN+U can choose the wrong magnetic order, or give one to a crystal that really has none.", "A U can give moments to a compound with one d electron that really has none, as it does the metal SrVO₃, and VO₂, whose ions really pair."], "caution": "Some of these results are doubtful; see the notes after them.", "structure": {"cell": {"a": 5.75, "b": 5.797, "c": 10.004, "beta": 124.53}, "sites": [["Sr", "4e", 0.2561, 0.0351, 0.7522], ["Er", "2a", 0, 0, 0], ["Mo", "2d", 0.5, 0, 0.5], ["O", "4e", 0.1916, 0.018, 0.2622], ["O", "4e", 0.2623, 0.6907, 0.0329], ["O", "4e", 0.3426, 0.2191, 0.0389]], "relaxed_in": "r²SCAN+U (U = 2.7 eV on Mo)", "starting_structure": "a calculated one from the Materials Project"}, "values": {"conductivity_W_per_m_K": null}, "ground_state": {"method": "r²SCAN+U", "program": "our DFT code", "energy_above_hull_meV_per_atom": 0, "magnetic_order_without_4f_moments": "ferromagnetic"}, "notes_on_the_results": {"notes": ["Those differ slightly, which adds to the error of any difference between the runs, and can by itself fail a check.", "The conductivity isn't settled, since the fitted force constants miss the cubic forces by 33.4%, where the limit is 25%. That is a failure of the fit, which in a magnet or a metal can come of the electrons changing their state as the atoms move.", "The solution itself came to 1.87 W/(m K), as a mean over directions. That and the figures below may be far off, and count as no values. The force constants were fitted to the forces in 68 randomly displaced supercells, with Born charges found by perturbation theory in our DFT code with PBEsol+U, on the crystal as relaxed in that, with a U of 4.38 eV on Mo.", "By direction, the solution came to 1.85 W/(m K) along a, 1.73 along b and 1.91 along c, and its principal values are 1.73, 1.83 and 2.06. The lowest lies along b.", "The heat capacity is 2.86 MJ/(m³ K). In displacements as large as classical thermal motion's, the cubic forces are 24% of the harmonic ones. The strongest bonds set that figure, which says little of a loosely held atom. Over all the modes, most of which carry little heat, the phonons' widths are on average 7.4% of their frequencies. Four-phonon collisions make 9% of the scattering of those that carry the heat.", "Half of the heat is carried by phonons below 61 cm⁻¹, and nine tenths below 191, in a spectrum that reaches 789. Half is carried by free paths of over 9.6 nm, in modes that hold 0.50% of the heat capacity. Half is carried by phonons that are faster than 2.7 km/s, and half by those that live longer than 3.0 ps. These medians follow whichever modes still carry the heat, so more scattering can raise them.", "By frequency, in steps of 50 cm⁻¹ from zero, the shares of the heat are 43, 29, 14, 5, 2, 1 and 1%, with 5% above 350. By branch, counted from the lowest at each wavevector, the first 6 carry 21, 18, 27, 2, 2 and 1%, and the other 54 together 29%.", "These are the 8 modes with the largest shares of the heat on this mesh of 315 wavevectors, each with its number of equivalent wavevectors, its frequency, speed and lifetime, and their joint share: branch 3 at q = (1/9, 0, 0), ×2, 47 cm⁻¹, 5.8 km/s, 11 ps, 5.0%; branch 3 at q = (1/9, 0, −1/5), ×2, 44 cm⁻¹, 5.8 km/s, 10 ps, 4.5%; branch 3 at q = (0, 1/7, 1/5), ×4, 68 cm⁻¹, 5.5 km/s, 4.3 ps, 3.2%; branch 3 at q = (0, 0, 1/5), ×2, 50 cm⁻¹, 5.9 km/s, 6.7 ps, 3.2%; branch 3 at q = (0, 1/7, 0), ×2, 46 cm⁻¹, 5.3 km/s, 6.8 ps, 3.1%; branch 3 at q = (1/9, 1/7, −1/5), ×4, 66 cm⁻¹, 5.5 km/s, 3.8 ps, 2.9%; branch 1 at q = (0, 0, 1/5), ×2, 26 cm⁻¹, 3.2 km/s, 20 ps, 2.8%; branch 3 at q = (1/9, 1/7, 0), ×4, 68 cm⁻¹, 5.3 km/s, 3.0 ps, 2.1%. The modes nearest Γ also stand for the longer waves that the mesh misses, so their shares, and those of the lowest frequencies, depend on the mesh.", "It would be 7% higher without four-phonon scattering, the same with one isotope of each element, and the same by relaxation times, which treat every collision as resisting the flow. Tunnelling between modes gives 35% of it, or 0.66 W/(m K), which is left out of the shares of the heat above. Our own correction for the longest sound waves, which phono3py's mesh samples poorly, gives 11% of the conductivity. In grains of 100 nm, whose walls scatter every phonon, it is 1.68 W/(m K), or 90% as much. That includes 0.66 W/(m K) of tunnelling, which was calculated again with the walls' scattering added to the modes' widths. Of the heat in those grains, tunnelling aside, half is carried below 68 cm⁻¹ and nine tenths below 217, and the lowest three branches carry 59%. With tunnelling, the conductivity within such a grain is 1.66 W/(m K) along a, 1.59 along b and 1.70 along c. Tunnelling isn't calculated again for the mean values without four-phonon scattering and with one isotope of each element, but is held at 0.66 W/(m K).", "By the fitted force constants, the lowest optical mode at Γ is 86 cm⁻¹, moving the atoms mostly along b, with 47% of its kinetic energy on Er and 46% on Sr; and the lowest mode of the waves that double the cell, at q = (1/2, 1/2, 1/2), is 60 cm⁻¹, with 53% of its kinetic energy on Sr, 22% on Er, 13% on O (10% on O1) and 11% on Mo. A mode can be low because its atoms are heavy, so these shares needn't show which atom is held most loosely.", "At 600 K its phonons are strongly damped. Heat then also shifts their frequencies, which is left out, and can change the value by a third or more. The 4f levels of Er, which scatter phonons and hold heat in a real crystal, are left out.", "A separate calculation of its harmonic spectrum, by frozen waves, found no imaginary mode at its own wavevectors."]}, "run_times": {"this_property": ["Drawing of randomly displaced supercells: 2 s on 4 vCPUs (AMD EPYC).", "Our DFT code, r²SCAN+U single point, 68 runs (spin-polarised): from 36 s (60 atoms, 6 k-points) to 4.4 min (100 atoms, 6 k-points) on 16 vCPUs (AMD EPYC), summing to 1.9 h.", "Our DFT code, r²SCAN+U single point, 5 runs (spin-polarised): from 4.0 min (80 atoms, 6 k-points) to 13 min (100 atoms, 2×2×2 k-mesh) on 16 vCPUs (AMD EPYC), summing to 42 min.", "Our DFT code, r²SCAN+U single point (100 atoms, 6 k-points, spin-polarised): 4.3 min on 32 vCPUs (Intel Xeon).", "Our DFT code, PBEsol+U single point, 4 runs (20 atoms, spin-polarised): from 11 s (24 k-points, light settings) to 39 s (36 k-points) on 4 vCPUs (AMD EPYC), summing to 96 s.", "Our DFT code, PBEsol+U single point, 2 runs (20 atoms, spin-polarised): 28 s (150 k-points) and 41 s (192 k-points) on 16 vCPUs (AMD EPYC).", "Our DFT code, PBEsol+U search for the lowest filling of the orbitals, 2 runs (20 atoms, spin-polarised, light settings): 10 s (12 k-points) and 2.5 min (8 k-points) on 4 vCPUs (AMD EPYC).", "Our DFT code, PBEsol+U relaxation (20 atoms, 72 k-points, spin-polarised, 7 steps): 77 s on 16 vCPUs (AMD EPYC).", "Our DFT code, PBEsol+U single point with band energies, 3 runs (20 atoms, 150 k-points, spin-polarised): from 31 s (bands at 35 k-points) to 60 s (bands at 162 k-points) on 16 vCPUs (AMD EPYC), summing to 2.0 min.", "Our DFT code, PBEsol+U DFPT permittivity and Born charges with their ground state (20 atoms, 90 k-points, 360-point k-mesh for the field's response in a reduced basis, spin-polarised): 6.6 min on 16 vCPUs (AMD EPYC).", "phono3py and FourPhonon, phonon Boltzmann transport with three-phonon scattering and randomly sampled four-phonon processes, after a fit of force constants to given forces (20 atoms, 315 three-phonon q-points): 5.8 min on 16 vCPUs (AMD EPYC).", "Together these used 49 vCPU-hours."]}}